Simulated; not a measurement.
{"formula": "WMoSe4", "space_group": "P-3m1", "property": "Seebeck coefficient against doping and temperature", "of": {"carriers": "holes"}, "method": {"name": "Boltzmann equation at a constant relaxation time, on r²SCAN's bands with spin–orbit coupling and without rVV10", "program": "The DFT code and BoltzTraP2 26.3.1", "known_error": "In our tests on 18 doped crystals with gaps under 1 eV in r²SCAN, it missed 76 measured coefficients by 24 μV/K in the median, and nine in ten by under 100. Our checks add no k-points between the lines that a note describes, so a value can occasionally be off by several times what they show, above all where many bands cross near an edge, as in a supercell."}, "notes": ["Each mass is that of one parabolic band with as many holes and the same conductivity or Seebeck coefficient. Those are of the holes alone, and count the undoped crystal's own among them.", "While one sign of carrier conducts, the coefficient depends on how the relaxation time changes with energy, and not on its length. The second set of values has scattering in proportion to the density of states, which in doped crystals missed measurements by more, nearly always falling short, and sometimes had the wrong sign.", "Doping only moves the Fermi level in the static crystal's bands, which is crude at 10²¹ per cm³. Phonon drag and polarons are left out, and whether the crystal can be so doped or so heated isn't calculated."], "caution": "Some of these results are doubtful; see the notes after them.", "values": {"net_doping_per_cm3": [1e+18, 1e+19, 1e+20, 1e+21], "seebeck_coefficient_microvolt_per_K": {"300 K": [495, 300, 135, 34], "600 K": [596, 399, 211, 68], "900 K": [408, 450, 260, 100]}, "seebeck_coefficient_with_scattering_by_density_of_states_microvolt_per_K": {"300 K": [458, 262, 85, 13], "600 K": [537, 340, 153, 25], "900 K": [504, 388, 197, 42]}, "seebeck_coefficient_by_axis_microvolt_per_K": {"a": {"300 K": [497, 301, 134, 30], "600 K": [593, 396, 207, 64], "900 K": [413, 446, 256, 98]}, "c": {"300 K": [419, 231, 250, null], "600 K": [690, 498, 320, 100], "900 K": [318, 533, 340, 120]}}, "conductivity_over_relaxation_time_1e18_per_ohm_m_s": {"300 K": [0.025, 0.25, 2.7, 27], "600 K": [0.028, 0.28, 2.9, 27], "900 K": [0.041, 0.28, 2.8, 26]}, "conductivity_over_relaxation_time_by_axis_1e18_per_ohm_m_s": {"a": {"300 K": [0.037, 0.37, 4.1, 38], "600 K": [0.04, 0.4, 4.2, 37], "900 K": [0.058, 0.4, 4.0, 35]}, "c": {"300 K": [0.0019, 0.017, 0.1, null], "600 K": [0.0024, 0.024, 0.3, 7.3], "900 K": [0.0065, 0.039, 0.44, 6.9]}}, "undoped_seebeck_coefficient_microvolt_per_K": {"600 K": -78, "900 K": -3}, "undoped_seebeck_coefficient_with_scattering_by_density_of_states_microvolt_per_K": {"600 K": 487, "900 K": 365}, "undoped_seebeck_coefficient_by_axis_microvolt_per_K": {"a": {"600 K": -41, "900 K": 11}, "c": {"600 K": -580, "900 K": -208}}, "undoped_conductivity_over_relaxation_time_1e18_per_ohm_m_s": {"600 K": 0.00073, "900 K": 0.029}, "undoped_conductivity_over_relaxation_time_by_axis_1e18_per_ohm_m_s": {"a": {"600 K": 0.001, "900 K": 0.041}, "c": {"600 K": 0.00015, "900 K": 0.0059}}, "undoped_carriers_of_each_sign_per_cm3": {"600 K": 1.3e+16, "900 K": 5.5e+17}, "fermi_level_below_the_valence_band_top_eV": {"300 K": [-0.08, -0.02, 0.07, 0.32], "600 K": [-0.22, -0.1, 0.04, 0.31], "900 K": [-0.37, -0.2, -0.01, 0.29]}, "conductivity_mass_in_electron_masses": {"300 K": [1.1, 1.1, 1.0, 1.0], "600 K": [1.0, 1.0, 0.98, 1.1], "900 K": [1.0, 1.0, 1.0, 1.1]}, "seebeck_mass_in_electron_masses": {"300 K": [1.0, 1.0, 1.1, 1.1], "600 K": [1.1, 1.1, 1.1, 1.2], "900 K": [1.1, 1.1, 1.1, 1.2]}, "highest_power_factor_over_relaxation_time_1e10_W_per_m_K2_s": {"300 K": 5.6, "600 K": 15, "900 K": 27}, "doping_at_that_power_factor_per_cm3": {"300 K": 2e+20, "600 K": 3e+20, "900 K": 5e+20}, "seebeck_coefficient_at_that_power_factor_microvolt_per_K": {"300 K": 99, "600 K": 135, "900 K": 137}, "with_a_coefficient_of_at_least_100_microvolt_per_K": {"highest_power_factor_over_relaxation_time_1e10_W_per_m_K2_s": {"300 K": 5.6}, "doping_at_that_power_factor_per_cm3": {"300 K": 2e+20}, "seebeck_coefficient_at_that_power_factor_microvolt_per_K": {"300 K": 101}}, "gap_of_these_bands_eV": 0.96}, "structure": {"cell": {"a": 3.303, "c": 26.241}, "sites": [["W", "2d", "1/3", "2/3", 0.1252], ["Mo", "2d", "1/3", "2/3", 0.6247], ["Se", "2d", "1/3", "2/3", 0.3121], ["Se", "2d", "1/3", "2/3", 0.4384], ["Se", "2d", "1/3", "2/3", 0.8113], ["Se", "2d", "1/3", "2/3", 0.9382]], "relaxed_in": "r²SCAN+rVV10", "starting_structure": "a calculated one from the Alexandria database"}, "ground_state": {"method": "r²SCAN+rVV10", "program": "dft", "energy_above_hull_meV_per_atom": 1, "magnetic_order": "none"}, "notes_on_the_results": {"notes": ["The undoped crystal's own electrons and holes change the coefficient by 10 μV/K or more up to 10¹⁸ per cm³ at 900 K, and the second set's often at heavier doping and lower temperature too. Those values hang on the gap, and on giving electrons and holes the same relaxation time. r²SCAN usually makes a gap too narrow. HSE06 gives these bands a gap of 1.31 eV.", "The bands have a gap of 0.96 eV, against a gap of 1.01 eV without spin–orbit coupling.", "The sums count the calculated bands' states within 1.2 eV of the band edges, with BoltzTraP2's limit on the Fermi function's argument (fd._FD_XMAX) set to 60. For the second set, our script finds the mean squared velocity at each energy in bins of 0.005 meV, on up to eight randomly shifted k-meshes.", "BoltzTraP2 interpolated the bands from 764 k-points that symmetry leaves distinct, and misses further points near the edges by about 1 meV. The crystal's lattice planes lie up to 26.2 Å apart, so each k-point near a band edge was put on a line of 16 across the zone, at right angles to those planes. As a check, the sums were repeated with lines of half as many, and with a Fourier series that is smoother from one line to the next, each time with other random shifts. That changes the given tables of Seebeck coefficients and conductivities by 4% or less, with a coefficient's size taken as at least 86 μV/K and at most 500. Any that it changes by over 5%, or doesn't give, is null, as is an axis's coefficient wherever its conductivity is. So is any mass or power factor that rests on one, or itself changes by over 10%, or whose best doping isn't settled.", "The undoped values hang on the gap, and the coefficient above all on the assumption that electrons and holes have the same relaxation time. At 600 and 900 K the two sets disagree even in its sign, so the bands alone don't settle it. At 600 K they hold only for a perfect crystal, since a real one's defects can outnumber so few carriers. At 300 K so few carriers cross the gap that they aren't given.", "The values without an axis are for grains of all orientations side by side. It can conduct under 5% as well along c as it does at best, so the coefficient there is of little use, and a few carriers of the other sign can set it.", "The highest power factor is sought among the dopings of 10¹⁷ to 10²¹ per cm³ that give the coefficient the carriers' own sign, and leave the Fermi level within 0.5 eV of the gap. At 300 K its coefficient is under 100 μV/K in size, so the carriers' own conduction of heat would leave a poor thermoelectric.", "The remaining notes are on the crystal's structure and ground state.", "At its size, the gap in r²SCAN+rVV10 is typically 20 to 40% too narrow, by our tests, and can be under half the real one."]}, "run_times": {"this_property": ["r²SCAN single point, 2 runs (12 atoms): 7 s (49 k-points) and 12 s (225 k-points) on 4 vCPUs (AMD EPYC).", "r²SCAN single point with band energies, 2 runs (12 atoms, 49 k-points): 10 s (bands at 20 k-points) and 14 s (bands at 47 k-points) on 4 vCPUs (AMD EPYC).", "r²SCAN+SOC single point with band energies, 6 runs (12 atoms, 49 k-points): from 14 s (bands at 27 k-points) to 3.0 min (bands at 171 k-points) on 16 vCPUs, summing to 12 min.", "BoltzTraP2, band interpolation and Boltzmann transport, 3 runs (12 atoms, 12 bands): from 24 s (388 irreducible k-points) to 2.3 min (764 irreducible k-points) on 4 vCPUs (AMD EPYC), summing to 4.1 min.", "Together these used 3.5 vCPU-hours."]}}